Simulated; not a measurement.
{"subject": "A step of wet etching: the Ge–Si bond of Ge(SiH₃)₂F–SiH₃, attacked in water by HF₂⁻, with 3 further water molecules", "context": "The cluster is a free molecule that stands for one site of SiGe, with no lattice to hold it. The etchant is met in buffered and dilute HF. Clusters and etchants are crossed systematically, so this needn't be a workable etch, and one step's rate isn't a film's etch rate.", "cluster_smiles": "[F][Ge:1]([SiH3])([SiH3])[SiH3:2]", "etchant_smiles": "[F-:3].F", "numbered_atoms": "1 is the centre, 2 leaves it, and 3 or an atom like it attacks. Protons on N, O, S and halogens are free to move, so the names are of the starting forms.", "total_charge": -1, "method": {"search": "A learned potential (OrbMol-v2), with a correction for the solvent that we fitted to DFT, searched at random for the complexes, intermediates and saddles, with protons passing directly or by way of the other molecules. It kept only paths on which the named etchant breaks the named bond, though a water may bind the centre too, and which leave the cluster's other bonds whole. So an attack by another of the molecules, on another bond or on a capping group may be faster. Most of that search ran on a quicker network that we taught to copy the potential, which then refined the lowest. All structures are closed shells, so no path by way of radicals, or of the solid's own electrons and holes, was searched.", "structures_and_vibrations": "B3LYP-D4 in PySCF, in a C-PCM continuum of water with SMD's radii (but at least 2 Å for metals), then converged the lowest candidates, followed each saddle downhill to both its ends by relaxations in short steps, and gave the vibrations, by differences of its forces. Its basis is def2-SVP on H to F, and def2-TZVP on heavier atoms without the main groups' f functions, with diffuse functions on N, chalcogens and halogens. Every structure, vibration and energy here is from DFT or beyond. ", "energies": "Final energies are single points by PySCF, in the def2-TZVPD basis with density fitting, in SMD's continuum of water at 25 °C, with SMD18's radii for Br and I and at least 2 Å for each metal. Elements past Kr have def2's scalar-relativistic core potentials, and there is no other relativity, no spin–orbit coupling and no counterpoise correction. The second continuum is C-PCM, with 1.2 times the van der Waals radii (1.32 Å for H, and at least 2.4 Å for metals) and no surface tensions. The values in a vacuum are on the same structures. There most ions with two or more negative charges don't bind their last electrons, which only the basis holds in. CCSD(T) is a composite estimate of its basis limit in a vacuum, with ωB97M-V's solvation energy added: Hartree–Fock in quadruple zeta, MP2's correlation extrapolated from triple and quadruple zeta (both by PySCF), and Psi4's DLPNO-CCSD(T) less its local MP2 in triple zeta, with its normal cut-offs, but for a tight one on pairs and looser ones on triples. The bases are jun-cc-pV(n+d)Z for H, B to F and Al to Cl, cc-pwCVnZ for the d block, and aug-cc-pwCVnZ less its highest diffuse shell for the heavier p block, with core potentials from Cu on. The d block's outer cores and the heavier p block's d shells are correlated, and other cores are frozen. On 14 small reactions of ours, the local approximation was 0.014 eV (0.6% of their mean size) from canonical CCSD(T) on average, and at most 0.04 eV (3%), and bound every complex a little too weakly.", "charges_and_bond_orders": "Charges, Wiberg's bond orders (both in intrinsic atomic orbitals) and frontier levels are ωB97M-V's in SMD. Atoms are numbered by their lines in that point's own structure, and angles are in degrees.", "free_energies": "A free energy adds to each method's energy the zero-point and thermal terms of a rigid rotor and harmonic oscillator, with Grimme's free-rotor entropy for soft modes, at 1 mol/L. Each state is the lowest arrangement that was found for it, with no symmetry number or entropy of conformers, so values are for one bond. Changes of conformer and of hydrogen bonds, the moves of protons away from an intermediate's centre or within the reactants' and products' complexes, and a metal's uptake of water are all taken to be fast.", "barriers_and_rates": "The barrier is the largest rise in free energy along the path, from the separate reactants, their complex, or any intermediate that is reached before that rise's top. B3LYP-D4, with estimated thermal terms, judges which minima off the path are so reached. But where such a minimum seemed deep enough to raise the barrier, and its way in lay within about 30 kJ/mol of that top, ωB97M-V at 25 °C settles it for all methods. Every method's barrier is along the path that is lowest by ωB97M-V, which needn't be its own lowest. Rates are Eyring's, with no tunnelling or recrossing. The continuum is that of pure water at 25 °C at every temperature, which is a rough stand-in for a hot or concentrated bath, and its own entropy is counted in the energy. Bringing molecules together costs a gas's entropy here, so a barrier from the separate reactants probably grows too fast with temperature, by roughly 15 kJ/mol in 100 K, and these rates give no reliable activation energy."}, "known_errors": "These calculations missed their check against measurements, in every method. On 31 measured rates of molecules in water, ωB97M-V's barriers are 13 kJ/mol (17%) off on average, which is over a hundredfold in rate. It orders 49 of 53 clearly different pairs of molecules' rates rightly, but its differences are about as far off as the measured ones are large. Against 19 etch rates of Si, Ge and their compounds, each taken as one site's barrier, it's 27 kJ/mol (30%) off, and orders only 16 of 21 clear pairs rightly, so it doesn't predict selectivities. Its 22 activation energies are 30 kJ/mol (51%) too low on average. No molecule tested an oxidation, fluoride's attack on Si, or any bond of Si or Ge but Si–O, and nothing tested HfO₂, ZrO₂, a low-k film or any III–V compound but AlN. For bonds of Ge, ωB97M-V rightly makes SiGe slower than Si in TMAH, but with a barrier 40 kJ/mol (46%) too high. That of Ge in H₂O₂ is 57 (83%) too high, which wrongly makes it slower than Si there, though it really etches far faster. In our own tests, three new searches in place of the one, with an earlier and less thorough way of following them up, moved 102 barriers by 4 kJ/mol (6%) on average, 13 of them by over 10, and by at most 26. Converging and vibrating the structures again in a triple-zeta basis on every atom moved 21 smaller cases' barriers by 1.2 kJ/mol (1.4%) on average, and by at most 4. The forces leave out the grid's response. Adding it, on a finer grid, moved 34 structures' free energies by 0.3 kJ/mol on average (0.4% of a typical barrier), and by at most 3.", "separate_reactants": {"about": "The zero of every level is the cluster alone at 1 mol/L, and the etchant together with its waters at 1 mol/L, each in the continuum. The etchant's waters are arranged as in a further search, for forms with fewer hydrogen bonds, whose softer vibrations lower the free energy. ", "cluster": {"centre": "Ge2", "centre's_charge": 0.37, "centre's_neighbours": [{"atoms": "Ge2–Si5", "group": "SiH₃, which leaves", "length_ang": 2.404, "bond_order": 0.96, "charge": 0.45}, {"atoms": "Ge2–F1", "group": "F", "length_ang": 1.836, "bond_order": 0.57, "charge": -0.61, "hydrogen_bonds_accepted": 0, "angle_from_the_leaving_atom": 103}, {"atoms": "Ge2–Si3", "group": "SiH₃", "length_ang": 2.404, "bond_order": 0.96, "charge": 0.44, "angle_from_the_leaving_atom": 115}, {"atoms": "Ge2–Si4", "group": "SiH₃", "length_ang": 2.403, "bond_order": 0.96, "charge": 0.45, "angle_from_the_leaving_atom": 116}], "highest_filled_eV": -9.621, "lowest_empty_eV": 0.574}, "etchant_with_its_waters": {"molecules": "HF₂⁻ + 3 H₂O", "highest_filled_eV": -11.33, "imaginary_modes_counted_as_real_per_cm": ["52i"]}}, "mechanism": "direct: no adduct of the new group was found to lie on the path", "lowest_path_found": [{"point": "the reactants' complex", "molecules": "GeSi₃H₉F + HF₂⁻ + 3 H₂O", "free_energy_at_25_C_kJ_per_mol": {"ωB97M-V": 26.1, "PBE0-D3(BJ)": 27.6, "r²SCAN-D4": 23.6, "LC-ωPBE-D3(BJ)": 29.2, "ωB97M-V in C-PCM": 20.3}, "energy_without_thermal_terms_by_ωB97M-V_kJ_per_mol": -43.5, "centre": "Ge2", "centre's_charge": 0.37, "centre's_neighbours": [{"atoms": "Ge2–Si5", "group": "SiH₃, which leaves", "length_ang": 2.396, "bond_order": 0.97, "charge": 0.45}, {"atoms": "Ge2–F1", "group": "F", "length_ang": 1.879, "bond_order": 0.49, "charge": -0.65, "hydrogen_bonds_accepted": 0, "angle_from_the_leaving_atom": 100}, {"atoms": "Ge2–Si3", "group": "SiH₃", "length_ang": 2.397, "bond_order": 0.97, "charge": 0.45, "angle_from_the_leaving_atom": 116}, {"atoms": "Ge2–Si4", "group": "SiH₃", "length_ang": 2.396, "bond_order": 0.97, "charge": 0.44, "angle_from_the_leaving_atom": 118}]}, {"point": "saddle 1", "what": "Between the two ends of its descents, Ge2–F7 forms, Si3–F6 forms, Ge2–Si5 breaks and H20 moves from F6 to Si5.", "unstable_mode_per_cm": "155i", "that_mode_mostly_changes": ["Si5–H20", "F6–H20", "Ge2–Si5"], "free_energy_at_25_C_kJ_per_mol": {"ωB97M-V": 153.0, "PBE0-D3(BJ)": 160.8, "r²SCAN-D4": 145.5, "LC-ωPBE-D3(BJ)": 170.1, "ωB97M-V in C-PCM": 158.1}, "energy_without_thermal_terms_by_ωB97M-V_kJ_per_mol": 92.7, "centre": "Ge2", "centre's_charge": 0.82, "centre's_neighbours": [{"atoms": "Ge2–Si5", "group": "SiH₃, which leaves", "length_ang": 3.2, "bond_order": 0.21, "charge": -0.02}, {"atoms": "Ge2–F1", "group": "F", "length_ang": 1.809, "bond_order": 0.6, "charge": -0.59, "hydrogen_bonds_accepted": 0, "angle_from_the_leaving_atom": 75}, {"atoms": "Ge2–Si3", "group": "SiH₃", "length_ang": 2.409, "bond_order": 0.93, "charge": 0.47, "angle_from_the_leaving_atom": 92}, {"atoms": "Ge2–Si4", "group": "SiH₃", "length_ang": 2.41, "bond_order": 0.93, "charge": 0.45, "angle_from_the_leaving_atom": 83}, {"atoms": "Ge2–F7", "group": "F", "length_ang": 1.903, "bond_order": 0.46, "charge": -0.58, "hydrogen_bonds_accepted": 2, "angle_from_the_leaving_atom": 167}], "other_changing_bonds": [{"atoms": "Si3–F6", "length_ang": 3.094, "bond_order": 0}, {"atoms": "Si5–H20", "length_ang": 1.949, "bond_order": 0.4}, {"atoms": "F6–H20", "length_ang": 1.084, "bond_order": 0.45}], "other_imaginary_modes_counted_as_real_per_cm": ["39i"]}, {"point": "the products' complex", "molecules": "GeSi₂H₆F₃⁻ + SiH₄ + 3 H₂O", "free_energy_at_25_C_kJ_per_mol": {"ωB97M-V": -6.4, "PBE0-D3(BJ)": 19.7, "r²SCAN-D4": 0.0, "LC-ωPBE-D3(BJ)": 9.7, "ωB97M-V in C-PCM": -3.8}, "energy_without_thermal_terms_by_ωB97M-V_kJ_per_mol": -69.1, "centre": "Ge2", "centre's_charge": 0.97, "centre's_neighbours": [{"atoms": "Ge2–Si5", "group": "SiH₄, which leaves", "length_ang": 4.443, "bond_order": 0, "charge": 0.57}, {"atoms": "Ge2–F1", "group": "F", "length_ang": 1.896, "bond_order": 0.47, "charge": -0.67, "hydrogen_bonds_accepted": 0}, {"atoms": "Ge2–Si3", "group": "SiH₃", "length_ang": 2.397, "bond_order": 0.94, "charge": 0.4}, {"atoms": "Ge2–Si4", "group": "SiH₃", "length_ang": 2.394, "bond_order": 0.94, "charge": 0.42}, {"atoms": "Ge2–F6", "group": "F", "length_ang": 1.813, "bond_order": 0.58, "charge": -0.6, "hydrogen_bonds_accepted": 0}, {"atoms": "Ge2–F7", "group": "F", "length_ang": 2.079, "bond_order": 0.3, "charge": -0.64, "hydrogen_bonds_accepted": 2}], "imaginary_modes_counted_as_real_per_cm": ["13i", "10i"]}], "barrier": {"at_25_C_kJ_per_mol": {"ωB97M-V": 153.0, "PBE0-D3(BJ)": 160.8, "r²SCAN-D4": 145.5, "LC-ωPBE-D3(BJ)": 170.1, "ωB97M-V in C-PCM": 158.1}, "range_over_the_methods_kJ_per_mol": 24.6, "that_range_as_percent_of_ωB97M-V's_barrier": 16, "by_ωB97M-V_it_runs": "from the separate reactants to saddle 1", "its_parts_by_ωB97M-V_kJ_per_mol": {"energy_in_a_vacuum": 46.0, "the_continuum": 46.6, "zero_point_energy": -0.1, "thermal_enthalpy": -1.7, "minus_T_times_entropy": 62.2}, "the_same_rise_by_the_structures'_B3LYP-D4_kJ_per_mol": 171.3}, "rates": [{"celsius": 25, "barrier_by_ωB97M-V_kJ_per_mol": 153.0, "log10_of_the_rate_per_second_with_1_mol_per_L_of_etchant": {"ωB97M-V": -14.0, "PBE0-D3(BJ)": -15.4, "r²SCAN-D4": -12.7, "LC-ωPBE-D3(BJ)": -17.0, "ωB97M-V in C-PCM": -14.9}, "log10_of_the_dilute_rate_constant_from_the_separate_reactants_by_ωB97M-V_L_per_mol_s": -14.0}, {"celsius": 80, "barrier_by_ωB97M-V_kJ_per_mol": 163.8, "log10_of_the_rate_per_second_with_1_mol_per_L_of_etchant": {"ωB97M-V": -11.4, "PBE0-D3(BJ)": -12.5, "r²SCAN-D4": -10.2, "LC-ωPBE-D3(BJ)": -13.9, "ωB97M-V in C-PCM": -12.1}}], "other_minima": [{"point": "intermediate 1", "what": "an adduct", "molecules": "GeSi₃H₉F₂⁻ + HF + 3 H₂O", "free_energy_at_25_C_kJ_per_mol": {"ωB97M-V": 28.9, "PBE0-D3(BJ)": 32.0, "r²SCAN-D4": 24.0, "LC-ωPBE-D3(BJ)": 33.3, "ωB97M-V in C-PCM": 23.7}, "energy_without_thermal_terms_by_ωB97M-V_kJ_per_mol": -45.4, "centre": "Ge2", "centre's_charge": 0.39, "centre's_neighbours": [{"atoms": "Ge2–Si5", "group": "SiH₃, which leaves", "length_ang": 2.39, "bond_order": 0.97, "charge": 0.44}, {"atoms": "Ge2–F1", "group": "F", "length_ang": 1.901, "bond_order": 0.47, "charge": -0.67, "hydrogen_bonds_accepted": 0, "angle_from_the_leaving_atom": 99}, {"atoms": "Ge2–Si3", "group": "SiH₃", "length_ang": 2.388, "bond_order": 0.97, "charge": 0.45, "angle_from_the_leaving_atom": 118}, {"atoms": "Ge2–Si4", "group": "SiH₃", "length_ang": 2.389, "bond_order": 0.97, "charge": 0.44, "angle_from_the_leaving_atom": 118}, {"atoms": "Ge2–F7", "group": "F", "length_ang": 2.329, "bond_order": 0.17, "charge": -0.66, "hydrogen_bonds_accepted": 2, "angle_from_the_leaving_atom": 81}]}], "net_reaction": {"about": "That bond's reaction with the neutral reagent, between separate molecules in the continuum with no explicit water, each at 1 mol/L but for water, which is pure. Against eight measured equilibria, ωB97M-V's net reactions are 28 kJ/mol (109%) too favourable for the four in which HF replaces a borate's OH, and 6 (47%) off on average for the rest. Against the NBS tables (Wagman et al., J. Phys. Chem. Ref. Data 11, Suppl. 2, 1982), ωB97M-V in SMD hydrates a lone HF 14 kJ/mol (43%) too weakly, and a water 4 kJ/mol (16%) too strongly, which by itself makes the side with HF too high.", "smiles": "F + [F][Ge]([SiH3])([SiH3])[SiH3] >> [F][Ge]([F])([SiH3])[SiH3] + [SiH4]", "free_energy_at_25_C_kJ_per_mol": {"ωB97M-V": -53.7, "PBE0-D3(BJ)": -34.8, "r²SCAN-D4": -50.8, "LC-ωPBE-D3(BJ)": -41.9, "CCSD(T)": -42.5, "ωB97M-V in C-PCM": -52.2}, "energy_without_thermal_terms_by_ωB97M-V_kJ_per_mol": -44.2}, "other_saddles_or_held_points": {"about": "These are the structures' own B3LYP-D4 energies, with no thermal terms, above the reactants' complex. None is on the paths above.", "list": [{"between": ["the reactants' complex", "intermediate 1"], "is_a_saddle": false, "energy_kJ_per_mol": 23.2, "changing_bonds_ang": ["Ge–F 3.37"]}, {"between": ["the reactants' complex", "an intermediate with the bond broken and a new group on the centre"], "is_a_saddle": false, "energy_kJ_per_mol": 148.8, "changing_bonds_ang": ["Ge–Si 3.91"]}, {"between": ["the products' complex", "an intermediate with the bond broken and a new group on the centre"], "is_a_saddle": true, "energy_kJ_per_mol": 151.4, "changing_bonds_ang": ["Ge–F 2.70", "F–H 1.15", "O–H 1.06", "O–H 1.20"]}, {"between": ["intermediate 1", "an intermediate with the bond broken and a new group on the centre"], "is_a_saddle": false, "energy_kJ_per_mol": 154.8, "changing_bonds_ang": ["Ge–Si 3.90"]}, {"between": ["the reactants' complex", "an intermediate with the bond broken and a new group on the centre"], "is_a_saddle": false, "energy_kJ_per_mol": 159.0, "changing_bonds_ang": ["Ge–Si 4.71"]}]}, "starts_in_the_search": 8525, "series": ["Ge–SiH₃, with F or SiH₃ on the centre, in which what changes is the number of SiH₃ groups on the centre", "MF with three M′H₃ groups, one of which leaves, in which what changes is the elements M and M′", "Ge(SiH₃)₂F–SiH₃ with each etchant"], "structures_ang": {"the separate cluster": ["F 1.434 1.376 1.037", "Ge 0.258 0.251 0.186", "Si -0.240 -1.398 1.863", "Si 1.549 -0.556 -1.673", "Si -1.567 1.710 -0.377", "H -0.883 -0.749 3.033", "H 1.014 -2.068 2.290", "H -1.166 -2.399 1.275", "H 2.745 -1.278 -1.171", "H 0.705 -1.481 -2.471", "H 1.975 0.588 -2.517", "H -1.080 2.810 -1.246", "H -2.149 2.275 0.866", "H -2.597 0.920 -1.098"], "the reactants' complex": ["F 3.145 -0.891 1.898", "Ge 1.556 -0.838 0.897", "Si 0.114 -2.107 2.331", "Si 1.203 1.530 0.807", "Si 2.288 -1.928 -1.107", "F -2.979 2.666 -0.228", "F -1.736 2.898 -2.129", "O -0.392 0.702 -2.786", "O -0.629 -0.824 -0.513", "O -2.772 0.243 0.837", "H 0.873 -2.571 3.521", "H -0.420 -3.290 1.610", "H -1.025 -1.270 2.789", "H 1.300 2.014 -0.593", "H 2.239 2.218 1.622", "H -0.136 1.875 1.347", "H 3.733 -2.260 -1.000", "H 2.088 -1.040 -2.280", "H 1.523 -3.183 -1.318", "H -2.859 1.164 0.485", "H 0.545 0.944 -2.831", "H -0.862 1.544 -2.562", "H -0.553 -0.287 -1.339", "H -2.356 2.785 -1.179", "H -1.404 -0.443 -0.032", "H -2.484 0.349 1.756"], "saddle 1": ["F -0.228 -2.014 1.583", "Ge -0.262 -0.607 0.447", "Si -2.344 0.548 0.816", "Si 1.986 -0.307 -0.369", "Si 0.984 0.541 3.161", "F 0.073 2.468 1.026", "F -0.897 -1.680 -0.991", "O 0.222 2.390 -1.800", "O 0.741 -3.620 -2.085", "O -1.219 0.263 -2.966", "H -2.490 1.613 -0.200", "H -3.398 -0.482 0.625", "H -2.409 1.090 2.189", "H 1.991 -0.514 -1.838", "H 2.781 -1.370 0.292", "H 2.507 1.028 -0.015", "H 1.586 1.621 4.025", "H 2.102 -0.462 3.089", "H -0.003 -0.109 4.091", "H 0.375 1.671 1.695", "H -0.329 1.643 -2.122", "H 0.104 2.416 -0.833", "H 0.138 -2.939 -1.724", "H 1.326 -3.130 -2.681", "H -2.166 0.463 -3.030", "H -1.172 -0.522 -2.386"], "the products' complex": ["F 3.052 1.875 0.208", "Ge 1.751 0.611 0.764", "Si 1.432 -0.418 -1.378", "Si 0.433 2.109 2.087", "Si -1.354 2.588 -1.724", "F 3.025 -0.245 1.728", "F 0.477 -0.844 1.526", "O -2.012 -1.122 0.647", "O -1.411 -3.439 -0.711", "O 0.765 -3.512 1.128", "H -0.019 -0.469 -1.681", "H 1.973 -1.799 -1.330", "H 2.126 0.352 -2.440", "H -0.990 1.971 1.688", "H 0.858 3.519 1.904", "H 0.581 1.728 3.515", "H -1.287 2.291 -3.175", "H -1.960 3.925 -1.512", "H 0.019 2.579 -1.160", "H -2.173 1.557 -1.042", "H -1.101 -0.947 0.989", "H -2.214 -0.363 0.079", "H -1.075 -3.203 -1.589", "H -1.689 -2.580 -0.308", "H 0.739 -2.551 1.331", "H 0.057 -3.613 0.457"], "intermediate 1": ["F 3.376 1.760 0.218", "Ge 1.918 0.600 -0.159", "Si 1.853 0.818 -2.537", "Si 2.805 -1.434 0.727", "Si 0.218 1.707 1.105", "F -3.945 1.146 2.015", "F 0.141 -0.829 -0.636", "O -2.055 0.051 -1.723", "O -1.150 -2.079 1.249", "O -3.373 -0.684 0.539", "H 2.942 1.706 -3.026", "H 0.553 1.399 -2.963", "H 2.010 -0.512 -3.179", "H 2.826 -2.487 -0.321", "H 4.193 -1.242 1.228", "H 1.965 -1.909 1.857", "H -0.887 2.142 0.212", "H -0.337 0.792 2.135", "H 0.765 2.908 1.791", "H -1.179 -0.254 -1.358", "H -2.998 -0.343 -0.316", "H -1.965 1.011 -1.817", "H -0.596 -1.623 0.556", "H -0.766 -1.805 2.095", "H -2.625 -1.221 0.914", "H -3.688 0.382 1.393"]}, "run_times": ["search by a learned potential (OrbMol-v2) plus a model of solvation (26 atoms): 549 s on 32 vCPUs (AMD EPYC).", "convergence of saddles, with the descents to their ends, by B3LYP-D4 in C-PCM water, in PySCF, 8 runs (26 atoms): 329 to 1,481 s each on 8 vCPUs (AMD EPYC).", "relaxation of the lowest candidates by B3LYP-D4 in C-PCM water, in PySCF, 3 runs (26 atoms): 313 to 477 s each on 8 vCPUs (AMD EPYC, Intel Xeon).", "vibrations by B3LYP-D4 in C-PCM water, in PySCF, 5 runs (14 to 26 atoms): 138 to 1,161 s each on 16 vCPUs (AMD EPYC).", "def2-TZVPD single points in PySCF, in four functionals in SMD water, and in ωB97M-V also in C-PCM and a vacuum, 12 runs (2 to 26 atoms): 11 to 1,379 s each on 4 vCPUs (AMD EPYC, Intel Xeon).", "search by a learned potential (OrbMol-v2) plus a model of solvation, 3 runs (11 to 14 atoms): 32 to 333 s each on 16 vCPUs (AMD EPYC).", "relaxation of the lowest candidates by B3LYP-D4 in C-PCM water, in PySCF, 5 runs (2 to 14 atoms): 12 to 122 s each on 4 vCPUs (AMD EPYC, Intel Xeon).", "vibrations by B3LYP-D4 in C-PCM water, in PySCF, 4 runs (2 to 12 atoms): 7 to 208 s each on 4 vCPUs (AMD EPYC).", "search by a learned potential (OrbMol-v2) plus a model of solvation, 2 runs (2 to 5 atoms): 11 to 16 s each on 4 vCPUs (AMD EPYC)."]}